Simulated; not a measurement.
{"formula": "Ba2CoWO6", "space_group": "Fm-3m", "property": "relaxed structure and ground state", "method": {"name": "PBEsol", "program": "dft", "in_general": "The crystal is relaxed with density functional theory in a plane-wave PAW code, using PBEsol, a GGA functional, with spin. DFT starts from a learned potential's guess (PET-MAD or PET-OMat) where that lies near the starting structure, and from the starting structure too where the guess goes far. A few collinear magnetic orders are tried wherever a moment survives, and the relaxation keeps the starting symmetry unless such an order lowers it. All this is at 0 K, for perfectly ordered crystals, without zero-point energy, spin–orbit coupling, a Hubbard U or long-range dispersion forces.", "caveats": ["The ground state's runs didn't search the filling of the open d or f shell, so a state of lower energy, perhaps with a gap, may have been missed."]}, "caution": "Some of these results are doubtful; see the notes after them.", "structure": {"cell": {"a": 8.016}, "sites": [["Ba", "8c", 0.25, 0.25, 0.25], ["Co", "4a", 0, 0, 0], ["W", "4b", 0.5, 0.5, 0.5], ["O", "24e", 0.2589, 0, 0]], "relaxed_in": "PBEsol", "starting_structure": "a measured one from the Crystallography Open Database", "before_relaxation": {"space_group": "Fm-3m", "cell": {"a": 8.108}, "sites": [["Ba", "8c", 0.25, 0.25, 0.25], ["Co", "4a", 0, 0, 0], ["W", "4b", 0.5, 0.5, 0.5], ["O", "24e", 0.2625, 0, 0]]}}, "values": {"volume_Å3_per_atom": 12.87, "density_g_per_cm3": 7.91, "formation_energy_eV_per_atom": -2.387, "band_gap_eV": 0.0, "magnetic_order": "antiferromagnetic", "net_spin_moment_μB_per_formula_unit": 0.0, "largest_atomic_spin_moment_μB": 2.5}, "measured": ["Measured at an unlisted temperature: a = 8.108 Å (Martínez-Lope et al., European Journal of Inorganic Chemistry, page 2463, 2002; COD 4031514). The relaxed volume is 3.4% smaller. In the measured cell, the relaxed fractional coordinates put every atom within 0.03 Å of its measured place."], "notes_on_the_results": {"notes": ["Relaxed Ba₂CoWO₆: space group Fm-3m, 10 atoms in the primitive cell, 12.87 Å³ per atom, 7.91 g/cm³", "Neighbours: Ba has 12 O at 2.83 Å [BaO₁₂ cuboctahedron]. Co has 6 O at 2.08 Å [CoO₆ octahedron]. W has 6 O at 1.93 Å [WO₆ octahedron]. O has 1 W at 1.93 Å, 1 Co at 2.08 Å (W–O–Co 180°) and 4 Ba at 2.83 Å. The shortest Ba–Co distance is 3.47 Å and Ba–W 3.47 Å.", "Formation energy: −2.387 eV per atom, from bcc Ba (space group Im-3m), ferromagnetic hcp Co (space group P6_3/mmc), bcc W (space group Im-3m) and O₂ molecules.", "Magnetism: antiferromagnetic, with no net moment. Spins are opposed in half of the Co–Co pairs at 5.67 Å and in all at 8.02 Å. The spins form alternating (111) layers, 4.6 Å apart. The moments within atomic spheres, whose radii are about 0.4 of each atom's shortest bond and so grow with it, are Co ±2.50, O ±0.07 μB.", "This is the lowest state found from nine collinear starts. On the structure relaxed from parallel spins, rougher runs with fewer k-points give the states these energies in meV per Co, by the share of Co–Co pairs that are opposed: parallel, 0; 1/4 at 5.67 Å, +0.8; this order (half at 5.67 Å), +3.9; 2/3 at 5.67 Å, +92. With the full k-points, and relaxed only where that promised a gain, this state lies 5.7 meV per Co below parallel spins. This order promised next to none, so its structure is the one to which the parallel start relaxed. The list leaves out the state without moments, which lies at +643.", "The Co ions lie on a symmetry axis with their d level partly filled. Uniform strains that split it led to no clearly lower state, but no run started from a Jahn–Teller distortion that alternates from ion to ion. So PBEsol could have missed a gap that needs such a distortion, or an order of the orbitals or charges.", "Band gap (PBEsol): none, so it is a metal. The density of states at the Fermi level, averaged over about 0.1 eV, is 0.58 per eV per atom."]}, "run_times": {"this_calculation": ["PBEsol single point, 17 runs: from 2 s (10 atoms, 5×5×5 k-mesh, light settings) to 21 s (10 atoms, 1,024 k-points, spin-polarised) on 4 vCPUs, summing to 3.3 min.", "PBEsol single point, 3 runs (spin-polarised): from 11 s (40 atoms, 64 k-points, light settings) to 66 s (40 atoms, 256 k-points) on 16 vCPUs (AMD EPYC), summing to 96 s.", "PBEsol relaxation (10 atoms, 7×7×7 k-mesh, spin-polarised, 5 steps): 42 s on 4 vCPUs (Intel Xeon).", "PBEsol relaxation (10 atoms, 7×7×7 k-mesh, spin-polarised, 9 steps): 24 s on 16 vCPUs (AMD EPYC).", "PBEsol single point with band energies (20 atoms, 512 k-points, bands at 98 k-points, spin-polarised): 33 s on 16 vCPUs (AMD EPYC).", "Together these used 57 vCPU-minutes."]}}